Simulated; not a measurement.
{"formula": "Rb2Ce2MgSe6", "space_group": "C2/m", "property": "spin–orbit splittings at the band edges", "method": {"name": "r²SCAN with spin–orbit coupling", "program": "dft", "known_error": "In our tests on 11 semiconductors with no atom heavier than tellurium, r²SCAN's split-off energies were typically 5% under the measured ones (in Carrier and Wei, arXiv:cond-mat/0403409), while its gaps are usually too narrow, and its spin splittings have had only one test against measurement (Sakano et al., arXiv:1205.3005)."}, "notes": ["The bands, and so the gap, were made self-consistent with spin–orbit coupling, with no atom moved.", "The crystal has an inversion, which with time reversal keeps every level twofold, so no band's spins are split.", "Coordinates of k are in the reciprocal axes of the conventional cell.", "The remaining notes are on the crystal's structure and ground state.", "r²SCAN leaves the 4f electron of trivalent Ce at the Fermi level, which can make an insulator a metal. A partly filled 4f shell has several states in r²SCAN, and a calculation can end in one that is up to 0.1 eV per atom above the lowest.", "The gap in r²SCAN+rVV10 is typically 20 to 30% too narrow, by our tests."], "caution": "The crystal's structure or ground state is in some doubt; see the notes after the results.", "structure": {"cell": {"a": 7.175, "b": 12.385, "c": 8.367, "beta": 106.47}, "sites": [["Rb", "4g", 0, 0.1661, 0], ["Ce", "4h", 0, 0.3335, 0.5], ["Mg", "2c", 0, 0, 0.5], ["Se", "4i", 0.2636, 0, 0.3103], ["Se", "8j", 0.2286, 0.1647, 0.6915]], "relaxed_in": "r²SCAN+rVV10", "starting_structure": "a calculated one from the Alexandria database"}, "values": {"r²SCAN_gap_without_the_coupling_eV": 1.24, "r²SCAN_gap_with_the_coupling_eV": 1.12, "valence_top_at": "Γ", "conduction_bottom_at": "near k = (0, 0.33, 0.5)", "valence_spin_splitting_meV": 0, "valence_spin_splitting_coefficient_α_eV_Å": 0, "conduction_spin_splitting_meV": 0, "conduction_spin_splitting_coefficient_α_eV_Å": 0}, "ground_state": {"method": "r²SCAN+rVV10", "program": "dft", "energy_above_hull_meV_per_atom": 68, "magnetic_order": "none"}, "notes_on_the_results": {"notes": ["Without the coupling, neither edge is a threefold level that lies clear of the other bands, so no split-off energy is given.", "The remaining notes are on the crystal's structure and ground state.", "Its Ce comes out tetravalent, with no moment, which is doubtful in a compound without N, O, F or Cl: in our tests Ce was trivalent in all 30 such compounds that had a gap and a measured structure, though most of their formulas ask for that. So the real crystal, if it exists, may have moments on Ce, and then a narrower gap or none, whatever the method's usual error."]}, "run_times": {"this_property": ["r²SCAN single point, 2 runs (11 atoms): 14 s (24 k-points) and 48 s (108 k-points) on 4 vCPUs (Intel Xeon).", "r²SCAN single point with band energies (11 atoms, 24 k-points, bands at 76 k-points): 10 s on 16 vCPUs (Intel Xeon).", "r²SCAN single point with band energies (11 atoms, 24 k-points, bands at 37 k-points): 23 s on 4 vCPUs (Intel Xeon).", "r²SCAN+SOC single point with band energies (11 atoms, 24 k-points, with a search for the band edges over many further k-points): 23 s on 16 vCPUs (Intel Xeon).", "Together these used 14 vCPU-minutes."]}}